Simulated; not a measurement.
{"material": "amorphous SiO₂/largely crystalline HfO₂ with an oxide layer of 75% Nb and 25% Y", "family": "dipole layers between amorphous silica and largely crystalline hafnia", "design": {"dopant": "Y", "codopant": "Nb", "share": 75}, "added_cations_1e14_per_cm2": {"Nb": 5.44, "Y": 1.81}, "method": "Learned potentials made this structure. NEP89 quenched the two films, and PET-MAD relaxed them, and then, with every mass set to 25 u, melted the middle of the stack at 5000 K, held it at 3200 K for 4.5 ps, cooled it to 1400 K in 9 ps and then to 100 K, and relaxed it. r²SCAN at 500 eV (PAW, Γ point, dipole correction) then relaxed it for up to 12 steps, towards 0.12 eV/Å. Atoms tagged 0 stayed where the potentials put them, and those tagged 2 moved as one body. The undoped stacks' and crystalline oxides' values were calculated beforehand in the DFT code, with the same PAW files. A threshold shift is the vacuum step of a blank, which is the same stack with a layer of HfO₂, less this stack's.", "check_against_measurements": "This method missed its check: for six elements, differences between mean shifts were 0.32 V off, where 0.25 was allowed and predicting no change gives 0.44. That supports a large change's direction, and not its size. The other quantities are unchecked. No measured shift was compared for Nb. Measured with Y alone, in other stacks: −0.14 V for 0.1 nm of its oxide, and −0.22 V for 0.7 nm (Zheng et al., IEEE Transactions on Electron Devices, 2022).", "limits": "There is no silicon channel, gate metal or fixed charge, and the layer was put at the interface by hand. The potentials have no explicit long-range electrostatics. PET-MAD's energies favour large dipoles more than r²SCAN's do, so it probably exaggerates differences between layers. The slab's free faces can set its gap. The melt's height is fixed by an assumed volume for each oxide, which the added thickness mostly repeats.", "note": "This is one small glass. Its step scatters from glass to glass by 0.6 to 1.2 V, depending on the layer, so only the mean of many is a prediction. A state's shares are as the DFT code divides it among the atoms, and another division would give other shares.", "zero_of_the_shifts": "The blank only adds HfO₂ to HfO₂, which should shift nothing, yet its vacuum step lies 0.26 ± 0.05 V from that of the stack with no layer, for an unknown cause. So the zero of these shifts is unsure by about that much, and those from the blank were mostly more negative than the measured ones. This layer's mean shift is negative from the blank and positive from the stack with no layer, so the calculation doesn't show which way it moves a threshold.", "threshold_shift_of_all_cells_V": {"mean": -0.268, "standard_error": 0.062, "cells": 126, "mean_from_the_stack_with_no_layer": 0.007}, "r2SCAN": {"vacuum_step_hafnia_less_silica_eV": -0.715, "slab_gap_eV": 2.841, "highest_filled_state_shares": {"O": 0.96, "Si": 0.0, "Hf": 0.04, "Nb": 0.0, "Y": 0.0}, "lowest_empty_state_shares": {"O": 0.32, "Si": 0.01, "Hf": 0.0, "Nb": 0.65, "Y": 0.01}, "threshold_shift_V": -1.191, "largest_force_left_eV_per_angstrom": 0.707, "dopants": {"Nb": {"effective_coordination_number": 4.38, "oxygen_bond_angstrom": 1.893, "share_of_its_oxygens_on_Si": 0.42, "share_of_its_oxygens_on_Hf": 0.42}, "Y": {"effective_coordination_number": 4.68, "oxygen_bond_angstrom": 2.209, "share_of_its_oxygens_on_Si": 0.73, "share_of_its_oxygens_on_Hf": 0.09}}, "Si_O_Si_bridges": 40, "oxygens_on_one_Si": 16, "O_O_bonds": 0}, "structure_from_the_learned_potentials": {"cell_angstrom": [10.5, 10.5, 30.0], "elements": "O O O O O Si O Si O O O O Si O Si O Si O Si O O O O Si O Si Si Si O Si O O O Si O Si Si O Si Si O O Si O O Si O Si O O O O O O O Si Si O O O O Si O O O O O O Si O O Si O Hf O O O O Hf Hf O O Hf O O Hf O O Hf O Hf O O O O O Hf O Hf O O O O O O O Hf O O O Hf Hf Hf O O Hf O Hf Hf O O O Hf Hf Hf O O O O O O Hf Hf Hf O O Hf O O O O O O Hf Nb Y O O O Y O Nb O O O Nb Nb Nb O O O O O O Nb O O O O O", "tags": "00010111010101100110000000010110111000000010110111001100010111111011110112222121121122112121222212112222122121122112121222111122211211121111121211111111111111111111111111", "positions_angstrom": [[1.98, 3.914, 8.104], [7.871, 2.614, 8.222], [5.545, 5.747, 6.726], [2.427, 6.285, 12.249], [4.013, 0.08, 6.146], [1.739, 9.409, 14.819], [3.291, 4.297, 10.769], [0.272, 4.058, 13.879], [9.98, 6.447, 5.344], [1.675, 0.112, 13.654], [4.756, 4.007, 8.494], [7.503, 4.966, 13.022], [0.583, 4.335, 8.834], [5.374, 0.773, 10.404], [3.182, 6.82, 13.575], [0.914, 9.46, 9.084], [7.845, 2.907, 6.607], [9.787, 0.34, 12.648], [2.116, 10.365, 9.689], [8.814, 4.104, 6.086], [8.344, 1.584, 5.772], [6.611, 7.559, 8.403], [1.002, 4.284, 5.691], [5.262, 9.753, 6.762], [1.362, 9.98, 6.57], [8.335, 0.04, 6.294], [10.143, 5.045, 6.185], [0.759, 10.256, 12.252], [5.351, 8.254, 6.139], [6.207, 7.193, 9.95], [3.666, 3.104, 15.864], [2.798, 0.661, 8.398], [0.758, 3.105, 15.114], [5.361, 1.987, 11.504], [4.741, 7.304, 13.308], [9.176, 7.733, 5.983], [5.084, 4.227, 6.924], [10.095, 8.07, 7.28], [2.203, 3.553, 6.516], [0.196, 9.522, 7.635], [6.27, 3.27, 6.356], [4.989, 9.603, 8.349], [7.329, 4.605, 14.61], [9.394, 0.018, 7.549], [8.644, 1.715, 10.672], [4.707, 4.466, 10.022], [2.123, 1.965, 6.211], [1.995, 4.905, 11.48], [2.58, 9.902, 16.091], [7.37, 6.611, 10.89], [6.756, 10.362, 6.633], [8.835, 9.25, 5.365], [2.385, 8.088, 14.161], [5.753, 8.605, 10.615], [10.26, 2.956, 9.007], [2.582, 0.539, 6.798], [6.294, 7.138, 6.856], [3.344, 9.553, 10.352], [7.734, 7.048, 6.175], [5.055, 6.05, 10.024], [8.352, 4.243, 10.414], [8.24, 5.415, 11.554], [6.676, 1.723, 12.44], [1.5, 3.916, 12.729], [1.403, 0.578, 10.998], [10.331, 5.324, 7.787], [5.686, 3.429, 10.794], [0.922, 5.023, 10.269], [8.728, 2.893, 9.568], [9.626, 6.044, 11.948], [3.7, 4.014, 6.108], [4.899, 9.804, 9.936], [6.951, 7.768, 19.022], [1.819, 7.403, 23.128], [5.316, 0.72, 24.656], [0.068, 1.033, 22.829], [5.315, 3.527, 24.593], [8.92, 4.958, 20.653], [8.819, 2.153, 23.123], [5.45, 1.243, 19.189], [0.213, 9.028, 15.281], [1.816, 0.72, 24.651], [1.812, 6.628, 19.078], [8.497, 4.017, 15.633], [5.32, 8.78, 24.602], [5.32, 7.404, 23.132], [5.081, 4.924, 20.546], [1.867, 10.105, 20.414], [3.569, 10.069, 24.227], [1.816, 7.588, 20.976], [0.07, 10.071, 24.225], [7.024, 5.267, 18.982], [3.568, 1.034, 22.835], [8.819, 5.968, 24.653], [5.314, 5.966, 24.655], [7.072, 8.812, 22.65], [3.506, 3.516, 20.487], [0.068, 6.286, 22.833], [8.836, 1.194, 19.2], [5.344, 7.684, 21.015], [1.817, 5.967, 24.649], [3.568, 6.287, 22.833], [1.815, 3.527, 24.588], [7.068, 6.288, 22.84], [1.653, 4.623, 17.257], [3.562, 3.557, 22.638], [0.066, 4.816, 24.218], [3.575, 7.606, 19.106], [0.068, 8.807, 22.647], [8.948, 7.573, 17.177], [0.112, 3.713, 20.493], [3.564, 4.817, 24.219], [5.317, 2.152, 23.126], [8.895, 2.411, 20.927], [4.378, 5.554, 17.686], [7.07, 10.07, 24.231], [7.189, 0.012, 18.997], [1.817, 2.152, 23.12], [7.09, 9.128, 20.524], [1.822, 8.778, 24.597], [8.817, 3.528, 24.592], [0.063, 3.558, 22.635], [10.239, 3.68, 17.031], [5.373, 6.473, 19.301], [0.142, 9.162, 20.581], [5.228, 10.233, 20.624], [7.066, 3.561, 22.64], [7.068, 1.038, 22.842], [8.82, 8.779, 24.605], [8.96, 10.27, 20.736], [5.366, 2.398, 21.004], [7.066, 4.818, 24.224], [7.065, 3.871, 20.507], [3.549, 9.078, 20.554], [8.701, 7.691, 20.961], [8.823, 0.721, 24.652], [8.646, 6.482, 19.214], [1.768, 2.526, 21.05], [10.173, 10.057, 18.42], [7.733, 8.138, 13.764], [9.533, 3.226, 13.096], [3.577, 8.81, 22.646], [8.856, 1.961, 17.073], [8.82, 7.406, 23.133], [6.206, 7.591, 14.492], [9.942, 7.439, 13.47], [10.465, 2.624, 18.794], [6.673, 5.967, 15.269], [4.39, 0.709, 14.794], [2.888, 2.11, 14.061], [4.228, 10.358, 18.206], [10.433, 8.558, 17.245], [0.023, 5.535, 14.416], [3.274, 5.699, 14.738], [3.97, 2.596, 18.856], [7.365, 2.088, 15.906], [8.546, 1.717, 12.586], [4.512, 10.274, 16.343], [0.029, 7.628, 19.215], [4.015, 2.055, 12.33], [6.302, 3.375, 14.862], [1.874, 4.863, 20.032], [9.872, 5.173, 18.219], [7.139, 2.518, 19.05], [3.279, 4.752, 16.426], [5.998, 1.164, 16.839], [0.601, 8.697, 12.183], [1.465, 7.475, 17.229], [5.531, 8.711, 15.845], [8.047, 1.154, 14.52]]}, "structure_after_r2SCAN": {"cell_angstrom": [10.5, 10.5, 30.0], "elements": "O O O O O Si O Si O O O O Si O Si O Si O Si O O O O Si O Si Si Si O Si O O O Si O Si Si O Si Si O O Si O O Si O Si O O O O O O O Si Si O O O O Si O O O O O O Si O O Si O Hf O O O O Hf Hf O O Hf O O Hf O O Hf O Hf O O O O O Hf O Hf O O O O O O O Hf O O O Hf Hf Hf O O Hf O Hf Hf O O O Hf Hf Hf O O O O O O Hf Hf Hf O O Hf O O O O O O Hf Nb Y O O O Y O Nb O O O Nb Nb Nb O O O O O O Nb O O O O O", "tags": "00010111010101100110000000010110111000000010110111001100010111111011110112222121121122112121222212112222122121122112121222111122211211121111121211111111111111111111111111", "positions_angstrom": [[1.98, 3.914, 8.104], [7.871, 2.614, 8.222], [5.545, 5.747, 6.726], [2.513, 6.148, 12.346], [4.013, 0.08, 6.146], [1.917, 9.342, 14.61], [3.374, 4.298, 10.731], [0.279, 3.929, 13.66], [9.98, 6.447, 5.344], [1.811, -0.001, 13.43], [4.756, 4.007, 8.494], [7.503, 5.08, 12.923], [0.583, 4.335, 8.834], [5.434, 0.731, 10.321], [3.378, 6.659, 13.628], [0.914, 9.46, 9.084], [7.845, 2.907, 6.607], [9.82, 0.248, 12.585], [2.13, 10.356, 9.669], [8.814, 4.104, 6.086], [8.344, 1.584, 5.772], [6.611, 7.559, 8.403], [1.002, 4.284, 5.691], [5.262, 9.753, 6.762], [1.362, 9.98, 6.57], [8.335, 0.04, 6.294], [10.143, 5.045, 6.185], [0.775, 10.157, 12.14], [5.351, 8.254, 6.139], [6.298, 7.195, 9.96], [3.758, 2.862, 15.583], [2.798, 0.661, 8.398], [0.76, 2.886, 14.813], [5.414, 1.925, 11.425], [4.922, 7.125, 13.241], [9.176, 7.733, 5.983], [5.084, 4.227, 6.924], [10.095, 8.07, 7.28], [2.203, 3.553, 6.516], [0.196, 9.522, 7.635], [6.27, 3.27, 6.356], [4.989, 9.603, 8.349], [7.336, 4.666, 14.486], [9.394, 0.018, 7.549], [8.628, 1.687, 10.618], [4.803, 4.435, 10.025], [2.123, 1.965, 6.211], [2.065, 4.876, 11.42], [2.56, 9.979, 15.943], [7.574, 6.706, 10.8], [6.756, 10.362, 6.633], [8.835, 9.25, 5.365], [2.664, 8.034, 14.082], [5.764, 8.575, 10.624], [10.26, 2.956, 9.007], [2.582, 0.539, 6.798], [6.294, 7.138, 6.856], [3.353, 9.544, 10.344], [7.734, 7.048, 6.175], [5.227, 5.989, 10.094], [8.354, 4.26, 10.347], [8.317, 5.433, 11.48], [6.672, 1.592, 12.4], [1.499, 3.792, 12.534], [1.384, 0.579, 10.936], [10.331, 5.324, 7.787], [5.78, 3.373, 10.753], [1.0, 5.067, 10.216], [8.729, 2.887, 9.554], [9.75, 5.902, 11.924], [3.7, 4.014, 6.108], [4.912, 9.766, 9.93], [7.177, 8.108, 18.516], [2.021, 7.823, 22.578], [5.518, 1.14, 24.105], [0.27, 1.453, 22.279], [5.517, 3.947, 24.043], [9.017, 5.325, 20.229], [9.021, 2.573, 22.573], [5.61, 1.602, 18.703], [0.346, 8.998, 14.916], [2.018, 1.14, 24.1], [2.287, 7.003, 18.558], [8.52, 4.075, 15.469], [5.522, 9.2, 24.051], [5.522, 7.824, 22.582], [5.36, 5.355, 20.19], [1.959, 10.534, 19.935], [3.771, 10.489, 23.677], [2.138, 8.032, 20.407], [0.272, 10.491, 23.675], [7.159, 5.61, 18.442], [3.77, 1.454, 22.285], [9.021, 6.388, 24.103], [5.516, 6.386, 24.105], [7.274, 9.232, 22.1], [3.681, 4.061, 19.954], [0.27, 6.706, 22.283], [9.034, 1.479, 18.774], [5.558, 8.104, 20.494], [2.019, 6.387, 24.098], [3.77, 6.707, 22.283], [2.017, 3.947, 24.038], [7.27, 6.708, 22.29], [1.784, 4.443, 16.818], [3.764, 3.977, 22.088], [0.268, 5.236, 23.667], [3.914, 8.233, 18.516], [0.27, 9.227, 22.097], [9.137, 7.629, 16.704], [0.273, 4.101, 19.9], [3.766, 5.237, 23.669], [5.519, 2.572, 22.576], [8.999, 2.803, 20.375], [3.998, 5.867, 17.831], [7.272, 10.49, 23.681], [7.324, 0.381, 18.531], [2.019, 2.572, 22.569], [7.279, 9.475, 20.012], [2.024, 9.198, 24.046], [9.019, 3.948, 24.042], [0.265, 3.978, 22.084], [10.339, 3.75, 16.628], [5.561, 6.878, 18.885], [0.33, 9.441, 20.025], [5.458, 10.659, 20.18], [7.268, 3.981, 22.09], [7.27, 1.458, 22.291], [9.022, 9.199, 24.055], [9.157, 10.6, 20.266], [5.521, 2.81, 20.405], [7.268, 5.238, 23.674], [7.236, 4.217, 19.952], [3.704, 9.619, 20.0], [8.924, 8.056, 20.419], [9.025, 1.141, 24.102], [8.844, 6.746, 18.762], [2.026, 2.968, 20.475], [10.3, 10.172, 17.975], [7.856, 8.088, 13.698], [9.462, 3.197, 12.926], [3.779, 9.23, 22.095], [9.113, 1.983, 16.677], [9.022, 7.826, 22.583], [6.309, 7.609, 14.438], [10.047, 7.328, 13.423], [10.688, 2.76, 18.385], [6.698, 5.975, 15.255], [4.411, 0.5, 14.49], [2.862, 2.019, 13.846], [4.119, 10.851, 17.978], [10.608, 8.639, 16.873], [0.098, 5.35, 14.379], [3.53, 5.59, 14.835], [4.241, 3.274, 18.181], [7.445, 2.177, 15.785], [8.55, 1.605, 12.523], [4.519, 10.34, 16.142], [0.294, 7.774, 18.752], [4.018, 2.023, 12.147], [6.355, 3.398, 14.69], [2.014, 5.304, 19.594], [10.056, 5.206, 17.954], [7.306, 2.876, 18.364], [3.521, 4.431, 16.459], [5.971, 1.239, 16.52], [0.641, 8.594, 12.053], [1.654, 7.548, 16.738], [5.562, 8.739, 15.756], [8.046, 1.138, 14.435]]}, "run_times": ["melt and quench of 2 cells with the learned potential PET-MAD, 64 runs (170 atoms): 3,307 to 7,091 s each on 4 vCPUs (AMD EPYC, Intel Xeon).", "r²SCAN relaxation, 127 runs (170 atoms): 112 to 1,051 s each on 16 vCPUs (AMD EPYC, Intel Xeon).", "HSE06 single point, 4 runs (170 atoms): 429 to 949 s each on 16 vCPUs (AMD EPYC, Intel Xeon)."]}